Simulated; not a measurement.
{"formula": "TlB3O5", "space_group": "C2/c", "property": "elastic stiffness", "method": {"name": "r²SCAN, from the stresses under strains of about 1% with the atoms relaxed, at 0 K", "program": "dft", "known_error": "In our tests of r²SCAN on semiconductors and insulators without moments, the bulk modulus was typically 6% from the measured one (167 crystals), and the shear modulus 4%, mostly too high (57)."}, "notes": ["The constants are the independent ones, in Voigt's notation, with x along a and y in the plane of a and b.", "The first three moduli are a polycrystal's, as Hill's means of Reuss's and Voigt's bounds, and they give the sound speeds and the Debye temperature. The hydrostatic bulk modulus is a single crystal's, in the limit of zero pressure. The minimum conductivity is Cahill's estimate of what vibrations alone would carry in the same solid fully disordered, at high temperature, and isn't the crystal's.", "An elastically stable crystal can still have unstable vibrations.", "The values leave out spin–orbit coupling.", "The remaining notes are on the crystal's structure and ground state.", "The gap in r²SCAN is typically 20 to 30% too narrow, by our tests.", "With spin–orbit coupling a gap in r²SCAN is usually too narrow, so it needn't be nearer the real one than the gap without."], "caution": "Some of these results are doubtful; see the notes after them.", "structure": {"cell": {"a": 9.991, "b": 8.849, "c": 9.112, "beta": 103.28}, "sites": [["Tl", "8f", 0.0826, 0.1497, 0.4406], ["B", "8f", 0.0732, 0.462, 0.9333], ["B", "8f", 0.1793, 0.2524, 0.8198], ["B", "8f", 0.1997, 0.4893, 0.2343], ["O", "8f", 0.0788, 0.488, 0.0985], ["O", "8f", 0.0897, 0.3046, 0.9025], ["O", "8f", 0.1558, 0.4395, 0.3677], ["O", "8f", 0.1921, 0.1003, 0.8039], ["O", "8f", 0.2496, 0.3534, 0.7521]], "relaxed_in": "r²SCAN", "starting_structure": "a calculated one from the Materials Project"}, "values": {"bulk_modulus_GPa": 68.9, "shear_modulus_GPa": 45.0, "young_modulus_GPa": 111, "poisson_ratio": 0.23, "elastically_stable": true, "elastic_constants_GPa": {"C11": 126, "C12": 59.6, "C13": 55.3, "C22": 220, "C23": 33.7, "C33": 131, "C44": 43.6, "C55": 63.4, "C66": 82.0, "C15": -58.4, "C25": -27.2, "C35": -34.6, "C46": -46.6}, "density_g_per_cm3": 5.37, "hydrostatic_bulk_modulus_GPa": 51.7, "bulk_modulus_bounds_GPa": [51.7, 86.1], "shear_modulus_bounds_GPa": [30.2, 59.7], "universal_anisotropy_index": 5.6, "bulk_over_shear_modulus": 1.53, "young_moduli_along_x_y_z_GPa": [63.2, 191, 104], "linear_compressibilities_along_x_y_z_per_TPa": [10.5, 2.48, 6.3], "longitudinal_sound_speed_km_per_s": 4.9, "transverse_sound_speed_km_per_s": 2.89, "mean_sound_speed_km_per_s": 3.21, "debye_temperature_K": 431, "minimum_lattice_thermal_conductivity_W_per_m_K": 1.2}, "ground_state": {"method": "r²SCAN", "program": "dft", "energy_above_hull_meV_per_atom": 0, "magnetic_order": "none"}, "notes_on_the_results": {"notes": ["The crystal is so anisotropic that its polycrystal's moduli are only a rough guide."]}, "run_times": {"this_property": ["r²SCAN relaxation in a fixed cell for the elastic constants, 9 runs (36 atoms, 50 k-points): from 10 s (1 step) to 29 s (6 steps) on 16 vCPUs, summing to 3.6 min."]}}